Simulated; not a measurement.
{"formula": "NaLiSnBr4", "space_group": "Imma", "property": "refractive index and optical absorption", "method": {"name": "r²SCAN+rVV10 by independent particles, moved to HSE06's gap, without excitons, local fields, phonons or spin–orbit coupling", "program": "dft", "known_error": "In our tests on 54 crystals with direct gaps over 1.2 eV, it missed the refractive index measured below the gap by 3% on average, while Abbe numbers were about a quarter too high, and absorption near the edge was often only half the measured."}, "notes": ["The onsets share the error of HSE06's gap. In our tests on 31 oxides and halides of Zn, Cd, Ga, In, Ge, Sn or Sb, HSE06's gap was nearly always narrower than the measured one, by 0.55 eV on average.", "Coordinates of k are in the reciprocal axes of the conventional cell.", "The remaining notes are on the crystal's structure and ground state.", "The gap of a halide in r²SCAN+rVV10 is typically 25 to 35% too narrow, by our tests."], "caution": "Some of these results are doubtful; see the notes after them.", "structure": {"cell": {"a": 8.241, "b": 8.453, "c": 11.825}, "sites": [["Na", "4c", 0.25, 0.25, 0.25], ["Li", "4e", 0, 0.25, 0.6406], ["Sn", "4a", 0, 0, 0], ["Br", "8h", 0, 0.0056, 0.2496], ["Br", "8i", 0.2428, 0.25, 0.4998]], "relaxed_in": "r²SCAN+rVV10", "starting_structure": "a calculated one from the Alexandria database"}, "values": {"refractive_index_at_long_wavelengths": 2.0, "electronic_permittivity": 3.99, "refractive_index_at_589_nm": 2.09, "refractive_index_at_589_nm_by_polarisation": {"along a": 2.08, "along b": 2.09, "along c": 2.1}, "birefringence_at_long_wavelengths": 0.021, "birefringence_at_589_nm": 0.024, "abbe_number": 14, "onset_of_direct_absorption_at_1_per_μm_eV": 3.6, "onset_above_band_gap_eV": 0.26, "onset_of_direct_absorption_at_10_per_μm_eV": 3.83, "direct_absorption_at_589_nm_per_μm": 0, "efficiency_of_an_ideal_solar_cell_0.5_μm_thick_by_direct_absorption_percent": 0.8}, "ground_state": {"method": "r²SCAN+rVV10", "program": "dft", "energy_above_hull_meV_per_atom": 37, "magnetic_order": "none"}, "notes_on_the_results": {"notes": ["Every transition is moved up by 0.48 eV, which makes the least direct gap 3.59 eV, as in HSE06. The band gap in HSE06 is 3.34 eV, and without phonons nothing is absorbed between the two.", "The transition across r²SCAN+rVV10's least direct gap, at the zone-boundary point k = (0.5, 0, 0.5), is allowed: its Kane energy 2|p|²/m is 1.45 eV, as a mean over polarisations (3.0 along a, 0.00 along b and 1.3 along c).", "Some polarisation reaches 1 per μm at 3.59 eV, and at 3.77 eV all of them do, a spread of 0.18 eV. By axis, it is first reached at 3.59 eV along a, 3.77 eV along b and 3.60 eV along c.", "Up to 11 eV, the mean ε₂, smoothed by 0.1 eV, has peaks of 6.4 at 4.8 eV and 5.6 at 6.2 eV.", "Spin–orbit coupling, which is left out, narrows the least direct gap by 0.08 eV, and may move the onsets by as much."]}, "run_times": {"this_property": ["HSE06 single point with band energies (14 atoms, 3×3×3 k-mesh, bands at 7 k-points): 29 s on 16 vCPUs (Intel Xeon).", "r²SCAN+rVV10 single point with independent-particle optics (14 atoms, 48 k-points, 127 bands, k·p interpolation between the k-points): 2.4 min on 4 vCPUs (Intel Xeon).", "r²SCAN+rVV10 single point with independent-particle optics (14 atoms, 48 k-points, 1 k-point for the optics, 31 empty bands): 46 s on 4 vCPUs (Intel Xeon).", "Together these used 20 vCPU-minutes."]}}